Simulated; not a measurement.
{"formula": "CaGa", "space_group": "Cmcm", "property": "vacancy", "of": {"defect": "Ga vacancy", "charge": 0}, "method": {"name": "r²SCAN supercell, relaxed in a fixed cell", "program": "dft", "known_error": "In 25 pure metals the vacancy's energy was 0.3 eV from the measured one on average and up to 1.1 eV off; no alloy or metallic compound was checked, and of magnetic compounds only two oxides, whose O vacancies were 0.3 and 0.9 eV too high."}, "notes": ["It is in a supercell of 48 atoms that repeats every 11.5 Å.", "Its cell was run without spin, so no moment was looked for.", "In the compound the chemical potential of Ga is at most its element's, and wherever it is lower, the vacancy costs less by as much."], "caution": "The crystal's structure or ground state is in some doubt; see the notes after the results.", "structure": {"cell": {"a": 4.11, "b": 11.474, "c": 4.366}, "sites": [["Ca", "4c", 0, 0.1455, 0.25], ["Ga", "4c", 0, 0.4335, 0.25]], "relaxed_in": "r²SCAN", "starting_structure": "a calculated one from the Materials Project"}, "values": {"formation_energy_with_its_atom_put_in_its_element_eV": 1.63, "the_same_with_no_atom_moved_eV": 1.75, "element_as": "α-Ga (space group Cmce)", "change_of_net_moment_muB": null}, "ground_state": {"method": "r²SCAN", "program": "dft", "energy_above_hull_meV_per_atom": 0, "magnetic_order": "none"}, "notes_on_the_results": {"notes": ["Relaxing moves the nearest atoms: 2 Ga by 0.11 Å outwards; 6 Ca by between 0.14 Å inwards and 0.01 Å outwards.", "A learned potential (PET-OMat) gave DFT its first guess, and found no other low minimum by pushing the atoms around this vacancy.", "The remaining notes are on the crystal's structure and ground state.", "Learned potentials relaxed some other structures of this formula and put them higher, and DFT didn't calculate them, so one may still be lower."]}, "run_times": {"this_property": ["The learned potential PET-OMat, relaxations of a supercell with a vacancy (47 atoms, 1 defect position): 24 s on 16 vCPUs (AMD EPYC).", "r²SCAN relaxation in a fixed cell, 2 runs (16 k-points): 31 s (47 atoms, 5 steps) and 39 s (48 atoms, 4 steps) on 16 vCPUs (AMD EPYC).", "r²SCAN single point, 2 runs (4 atoms): 6 s (192 k-points) and 18 s (1,500 k-points) on 4 vCPUs (AMD EPYC).", "r²SCAN single point, 2 runs (47 atoms): 21 s (16 k-points) and 93 s (5×5×5 k-mesh) on 16 vCPUs (AMD EPYC).", "Together these used 57 vCPU-minutes.", "Its runs, timed or not, include those on the perfect crystal, but not any shared ones behind its element's energy."]}}